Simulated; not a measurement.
{"formula": "LaCo2SnN", "space_group": "Cmcm", "property": "Bader charges", "method": {"name": "r²SCAN, with Bader's analysis of the density", "program": "our DFT code", "known_error": "In our tests on over 100 crystals, our DFT code's and VASP's mean charges of an element differed by 0.01 e in the median, and by about 0.3 e at most, in perchlorates, where our DFT code's match a calculation with all the electrons."}, "notes": ["A Bader charge is not an oxidation state: in a salt it's usually smaller, and in an alloy it also counts how the atoms share the space.", "Our own script averages the atoms' charges, and gives any maximum of the density on a bond between two like atoms of a non-metal or metalloid to those atoms.", "Electrons between the atoms, as in an electride, count as an atom's unless the density has a maximum there.", "The values leave out spin–orbit coupling.", "The remaining notes are on the crystal's structure and ground state.", "r²SCAN can give a metal moments that are too large, or that the real one lacks, and can choose the wrong order.", "r²SCAN puts the magnetic metals Cr, Fe and Co too low in energy beside many of their compounds, so this crystal's energy above the hull may be too high."], "values": {"mean_charges_e": {"La": 1.64, "Co": 0.0, "Sn": -0.23, "N": -1.42}, "mean_basin_volumes_Å3": {"La": 20.2, "Co": 14.1, "Sn": 21.9, "N": 12.4}}, "structure": {"cell": {"a": 4.048, "b": 11.722, "c": 6.971}, "sites": [["La", "4c", 0, 0.4464, 0.25], ["Co", "8f", 0, 0.1462, 0.0587], ["Sn", "4c", 0, 0.7263, 0.25], ["N", "4a", 0, 0, 0]], "relaxed_in": "r²SCAN", "starting_structure": "a calculated one from the Alexandria database"}, "ground_state": {"method": "r²SCAN", "program": "our DFT code", "energy_above_hull_meV_per_atom": 105, "magnetic_order": "antiferromagnetic"}, "run_times": {"this_property": ["Our DFT code, r²SCAN single point with Bader charges (20 atoms, 336 k-points, spin-polarised): 76 s on 16 vCPUs (AMD EPYC)."]}}